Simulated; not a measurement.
{"formula": "Sr2(VO)3(SeO3)5", "space_group": "Pnma", "property": "the band gap in LAK, TASK, mTASK or HLE17, semilocal stand-ins for a hybrid", "method": {"name": "a meta-GGA made for gaps, starting from the crystal as relaxed in r²SCAN+U (U = 1 eV on V)", "program": "VASP 6.6.1", "settings": {"functional": "HLE17"}, "in_general": "Each meta-GGA is self-consistent on the ground state's structure and magnetic order, without spin–orbit coupling. Against measured gaps, our mean signed errors for s–p semiconductors and for insulators over 4.5 eV were: TASK +0.1 and −0.5 eV, mTASK +0.4 and +0.5, LAK −0.2 and −2.4, HLE17 −0.3 and −1.7, and r²SCAN −0.6 and −2.5. All were low for oxides with empty d shells, and TASK averaged −0.7 in oxides and fluorides. VASP gives the levels, and our own scripts find the band edges. Any check in GPAW calls Libxc through a wrapper of our own for LAK and HLE17, and makes some of its PAW files afresh."}, "values": {"band_gap_in_HLE17_in_eV": null, "excess_of_the_least_direct_gap_over_the_band_gap_in_HLE17_in_eV": null}, "structure": {"cell": {"a": 16.825, "b": 10.676, "c": 9.076}, "sites": [["Sr", "4c", 0.1906, 0.25, 0.1056], ["Sr", "4c", 0.2811, 0.25, 0.6421], ["V", "4c", 0.4781, 0.25, 0.5213], ["V", "8d", 0.1591, 0.5072, 0.4666], ["Se", "4c", 0.0615, 0.25, 0.5993], ["Se", "8d", 0.0476, 0.0193, 0.1816], ["Se", "8d", 0.1844, 0.5205, 0.8189], ["O", "4c", 0.0418, 0.25, 0.7785], ["O", "4c", 0.432, 0.25, 0.366], ["O", "8d", 0.0598, 0.1151, 0.0296], ["O", "8d", 0.086, 0.6028, 0.4551], ["O", "8d", 0.0913, 0.6151, 0.1174], ["O", "8d", 0.1231, 0.0855, 0.2795], ["O", "8d", 0.1311, 0.13, 0.5996], ["O", "8d", 0.2164, 0.5667, 0.646], ["O", "8d", 0.2395, 0.62, 0.9191], ["O", "8d", 0.248, 0.1052, 0.8581]], "relaxed_in": "r²SCAN+U (U = 1 eV on V)", "starting_structure": "a measured one from the Crystallography Open Database"}, "notes_on_the_results": {"notes": ["Band gap in HLE17, by VASP, on the structure and in the magnetic order that r²SCAN+U gave: not settled, since VASP was stopped at our time limit for one cycle."]}, "run_times": {"this_calculation": ["VASP, HLE17 ground state and band-edge search, including its r²SCAN+U start, unfinished, 2 runs (112 atoms, 8 k-points, spin-polarised): 12 to 13 h each on 60 vCPUs (AMD EPYC)."]}}